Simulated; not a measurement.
{"formula": "Ti2AlC", "space_group": "P6_3/mmc", "property": "relaxed structure and formation energy", "method": {"name": "r²SCAN", "program": "dft", "known_error": "On alloys and other crystals with few anions or none in our tests, it missed measured formation enthalpies by 0.05 eV per atom and volumes by 1.5% on average. Its competing phases and elements may have used any of our builds. Put on one zero, their energies agreed within 0.13 meV per atom in nine of ten, but about one magnetic run in fifty ended in another state."}, "notes": ["A learned potential took the relaxation's first steps, and DFT finished it. No distortion of lower symmetry was looked for, except any that an order of spins or orbitals brings, so the crystal may be unstable against one.", "The hull is built from a list of measured and predicted phases of these elements, in the same method. Most of those were relaxed by a learned potential and then loosely by DFT, which in a few left the potential's cell as it was.", "In our tests the cohesive energies of 22 transition metals missed by 0.4 eV per atom on average, and a compound carries its elements' errors in proportion.", "The states at the Fermi level are averaged over about 0.1 eV.", "The formation energy is relative to ω-Ti (lower in r²SCAN than its usual form), fcc Al and graphite.", "Our list of phases has no other structure of this formula, so none was compared."], "structure": {"cell": {"a": 3.055, "c": 13.717}, "sites": [["Ti", "4f", "1/3", "2/3", 0.5834], ["Al", "2c", "1/3", "2/3", 0.25], ["C", "2a", 0, 0, 0]], "relaxed_in": "r²SCAN", "before_relaxation": {"source": "a calculated one from the Materials Project", "space_group": "P6_3/mmc", "cell": {"a": 3.057, "c": 13.686}, "sites": [["Ti", "4f", "1/3", "2/3", 0.584], ["Al", "2c", "1/3", "2/3", 0.25], ["C", "2a", 0, 0, 0]]}}, "values": {"formation_energy_eV_per_atom": -0.792, "energy_above_hull_meV_per_atom": 0, "cohesive_energy_eV_per_atom": 5.94, "band_gap_eV": 0.0, "states_at_fermi_level_per_eV_per_atom": 0.31, "unenhanced_sommerfeld_coefficient_mJ_per_K2_per_mol_of_atoms": 0.73, "density_g_per_cm3": 4.04, "volume_Å3_per_atom": 13.86, "magnetic_order": "none", "dimensions_of_bonding": 3, "is_polar": false, "nearest_neighbours_Å": {"Ti–C": 2.1, "Ti–Al": 2.89}, "neighbours": {"Ti": "3 C at 2.10 Å, 3 Al at 2.89 Å and 9 Ti (3 at 2.89 and 6 at 3.06 Å)", "Al": "6 Ti at 2.89 Å and 6 Al at 3.06 Å [anticuboctahedron]", "C": "6 Ti at 2.10 Å [CTi₆ octahedron, angles 87 to 93°]"}, "lowest_mixture_of_other_formulas": [{"formula": "Ti5Al2C3", "space_group": "R-3m", "share_of_atoms": 0.833, "formation_energy_eV_per_atom": -0.846, "structure_is_from": "the Materials Project"}, {"formula": "TiAl", "space_group": "P4/mmm", "share_of_atoms": 0.167, "formation_energy_eV_per_atom": -0.444, "structure_is_from": "the Materials Project"}], "energy_above_that_mixture_meV_per_atom": -13}, "measured": ["The measured bulk modulus is 144 GPa, from the speeds of sound, on a polycrystal (Hettinger et al., Physical Review B, 2005).", "The measured isotropic shear modulus is 118 GPa, from ultrasonic speeds of sound, on a polycrystal (Hettinger et al., Physical Review B, 2005).", "The measured isotropic Young's modulus is 277 GPa, from ultrasonic speeds of sound, on a polycrystal (Hettinger et al., Physical Review B, 2005).", "The measured isotropic Poisson's ratio is 0.19, from ultrasonic speeds of sound, on a polycrystal (Hettinger et al., Physical Review B, 2005).", "The measured longitudinal speed of sound is 8.53 km/s, by ultrasonic pulse echo, on a polycrystal (Hettinger et al., Physical Review B, 2005).", "The measured transverse speed of sound is 5.3 km/s, by ultrasonic pulse echo, on a polycrystal (Hettinger et al., Physical Review B, 2005).", "The measured Debye temperature is 732 K, from the mean speed of sound, on a polycrystal (Hettinger et al., Physical Review B, 2005).", "The measured resistivity is 36 μΩ cm, at room temperature (quoted on the web site research.coe.drexel.edu).", "Measured: Sommerfeld coefficient 1.15 mJ/(K²·mol of atoms) (MAX phase, low-temperature heat capacity).", "Measured: band gap 0 eV (MAX phase, a metal, no gap).", "Measured: density 4.11 g/cm³ (theoretical density from lattice parameters).", "Measured: density 4.1 g/cm³ (211 MAX phase)."], "notes_on_the_results": {"notes": ["Through its 3 C, Ti shares edges with 3 Ti, and corners with 9 Ti (Ti–C–Ti 93 to 180°). That count leaves out Al.", "The relaxed crystal is itself among the listed phases, one from the Materials Project, and the Materials Project or the COD lists a sample in its space group.", "No lower state came from starting with parallel spins."]}, "run_times": {"relaxation_and_ground_state": ["r²SCAN single point, 5 runs (8 atoms): from 3 s (432 k-points, light settings) to 11 s (128 k-points, spin-polarised) on 4 vCPUs, summing to 36 s.", "r²SCAN relaxation (8 atoms, 432 k-points, 6 steps): 10 s on 4 vCPUs (Intel Xeon 6975P-C).", "r²SCAN single point with band energies (8 atoms, 507 k-points, bands at 164 k-points): 7 s on 4 vCPUs (AMD EPYC 9R45).", "Together these used 3.5 vCPU-minutes."]}}